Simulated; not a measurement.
{"formula": "Ta2RuAu", "space_group": "I4/mmm", "property": "electric field gradients and quadrupole couplings", "method": {"name": "r²SCAN", "program": "dft", "known_error": "These runs use's own PAW data, which differ from the ground state's."}, "notes": ["The gradients are for atoms at rest. Vzz is the tensor's principal value of largest size. A coupling is the size of eQVzz/h, for the isotope's tabulated quadrupole moment Q (Stone, IAEA, INDC(NDS)-0833, 2021).", "Spin–orbit coupling is left out, which can move the gradients at and beside Ta and Au. In our tests it moved some heavy elements' by next to nothing, and Bi's in Bi₂Se₃ by over half."], "caution": "Some of these results are doubtful; see the notes after them.", "structure": {"cell": {"a": 4.035, "c": 8}, "sites": [["Ta", "4d", 0, 0.5, 0.25], ["Ru", "2a", 0, 0, 0], ["Au", "2b", 0, 0, 0.5]], "relaxed_in": "r²SCAN", "starting_structure": "a calculated one from the Alexandria database"}, "values": {"sites": {"Ta": {"Vzz_1e21_V_per_m2": 5.11, "asymmetry": 0.0, "isotope": "181Ta", "quadrupole_coupling_size_MHz": 392, "highest_NQR_line_MHz": 84.0}, "Ru": {"Vzz_1e21_V_per_m2": -5.25, "asymmetry": 0.0, "isotope": "101Ru", "quadrupole_coupling_size_MHz": 58.4, "highest_NQR_line_MHz": 17.5}, "Au": {"Vzz_1e21_V_per_m2": -2.0, "asymmetry": 0.0, "Vzz_axis": "along c", "isotope": "197Au", "quadrupole_coupling_size_MHz": 26.5, "highest_NQR_line_MHz": 13.2}}}, "ground_state": {"method": "r²SCAN", "program": "dft", "energy_above_hull_meV_per_atom": 91, "magnetic_order": "none"}, "notes_on_the_results": {"notes": ["By Löwdin's projections in the DFT code, Au's d orbitals hold 9.40 electrons, and dxy + dx²−y² − (dxz + dyz)/2 − dz² is +0.02, with z along the axis of Vzz. These counts move charge from anions to cations, so they compare only between sites with like neighbours, and to about 0.03 electron. A positive imbalance makes Vzz more positive, but uneven p orbitals, which aren't counted, often outweigh it.", "The gradient at Au is less sure than the known error says. Those of linear gold(I) were 11 to 38% too small, and those of square-planar gold(III) up to 1.9 mm/s off, most of all where the measured one is near zero.", "At Ta and Ru, a coarser mesh of k-points may change the gradient by up to a quarter, or by 0.04 × 10²¹ V/m² where it is small."]}, "run_times": {"this_property": ["r²SCAN single point with electric field gradients (4 atoms, 16,000 k-points): 3.7 min on 4 vCPUs (Intel Xeon).", "r²SCAN single point with electric field gradients on a coarser k-mesh as a check (4 atoms, 6,400 k-points): 40 s on 4 vCPUs (Intel Xeon).", "r²SCAN single point (4 atoms, 3,456 k-points): 23 s on 4 vCPUs (AMD EPYC).", "Together these used 19 vCPU-minutes."]}}